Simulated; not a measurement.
{"formula": "CaPtF6", "space_group": "R-3", "property": "phonon spectrum", "method": {"name": "harmonic phonons by finite displacements in r²SCAN", "program": "The DFT code for the forces and phonopy 4.13 for the interpolation, with our own scripts for the force constants and sums", "known_error": "In our tests of r²SCAN on insulators without moments, the highest optical frequency at Γ, without any longitudinal shift, was typically 1.3% from the measured one (91 crystals) and the entropy at 298 K 1.2% (62), with nine in ten within about 6 and 4%, but one soft polar mode was 30% too low."}, "notes": ["The force constants are from frozen waves at 4 distinct wavevectors, on a superlattice that is at least 10 Å across.", "The LO–TO splitting is from Born charges and ε∞ found by perturbation theory with r²SCAN.", "The optical frequencies at Γ are without the shift of the longitudinal modes.", "The sums over the modes are given whether or not the crystal survives to each temperature, and leave out anharmonicity and thermal expansion.", "An instability between the calculated wavevectors could be missed, as could a weak one to a uniform strain.", "The Debye temperature is that of a Debye spectrum with the same mean frequency, and can lie far from the usual one, which rests on the sound waves.", "The dispersion's lines are in the reciprocal axes of the conventional cell, and run from Γ up to the wave that doubles the primitive cell. A point with * is interpolated, which is least sure for the lowest branches, and can make a real mode imaginary. At ζ = 0 the longitudinal modes have their shift for that direction.", "Wavevectors q are in the reciprocal axes of the conventional cell.", "The values leave out spin–orbit coupling.", "The remaining notes are on the crystal's structure and ground state.", "In our tests on compounds of Rh, Ir, Pd, Pt or Au with oxygen or a halogen, the gap in r²SCAN was typically 30 to 50% narrower than HSE06's, which may itself be too wide.", "With spin–orbit coupling a gap in r²SCAN is usually too narrow, so it needn't be nearer the real one than the gap without."], "structure": {"cell": {"a": 5.222, "c": 14.867}, "sites": [["Ca", "3a", 0, 0, 0], ["Pt", "3b", 0, 0, 0.5], ["F", "18f", 0.0329, 0.3673, 0.2437]], "relaxed_in": "r²SCAN", "starting_structure": "a measured one from the Crystallography Open Database"}, "values": {"has_imaginary_modes": false, "highest_frequency_cm-1": 648, "optical_frequencies_at_gamma_cm-1": [108, 108, 174, 185, 185, 190, 218, 225, 225, 229, 229, 258, 310, 314, 314, 561, 561, 568, 594, 594, 621], "highest_longitudinal_frequency_at_gamma_cm-1": 648, "frequencies_at_zone_boundary_cm-1": {"q = (0, 1/2, 1)": [34, 44, 57, 83, 96, 143, 176, 185, 194, 194, 231, 233, 242, 244, 267, 306, 319, 331, 567, 568, 584, 594, 610, 618], "q = (1/2, 0, 1/2)": [60, 62, 74, 78, 84, 89, 150, 171, 194, 225, 241, 263, 266, 270, 277, 294, 306, 310, 568, 570, 594, 595, 623, 624], "q = (0, 0, 3/2)": [63, 63, 75, 75, 97, 97, 159, 159, 183, 231, 231, 261, 268, 268, 285, 293, 293, 326, 566, 566, 594, 594, 626, 642]}, "dispersion_cm-1": {"(ζ, 0, 0)": {"ζ = 0": [0, 0, 0, 108, 108, 174, 185, 190, 207, 218, 225, 228, 229, 229, 258, 310, 314, 337, 561, 568, 594, 594, 621, 634], "ζ = 3/8*": [36, 53, 72, 80, 90, 107, 165, 177, 194, 225, 235, 240, 254, 267, 283, 289, 310, 322, 566, 568, 591, 596, 622, 625], "ζ = 3/4*": [46, 62, 70, 79, 90, 113, 155, 181, 193, 221, 232, 240, 263, 268, 287, 290, 304, 323, 566, 570, 586, 596, 621, 633], "ζ = 9/8*": [44, 58, 71, 83, 88, 122, 162, 173, 187, 227, 231, 249, 256, 262, 281, 292, 308, 328, 564, 567, 590, 595, 623, 641], "ζ = 3/2": [34, 44, 57, 83, 96, 143, 176, 185, 194, 194, 231, 233, 242, 244, 267, 306, 319, 331, 567, 568, 584, 594, 610, 618]}, "(ζ, ζ, 0)": {"ζ = 0": [0, 0, 0, 108, 108, 174, 185, 190, 207, 218, 225, 228, 229, 229, 258, 310, 314, 337, 561, 568, 594, 594, 621, 634], "ζ = 1/6*": [23, 45, 58, 87, 95, 121, 173, 186, 197, 218, 227, 236, 253, 263, 277, 295, 310, 327, 565, 566, 594, 595, 622, 629], "ζ = 1/4*": [36, 64, 69, 81, 86, 98, 164, 182, 195, 217, 233, 240, 262, 274, 276, 293, 304, 323, 567, 569, 590, 594, 621, 624], "ζ = 1/3*": [45, 53, 56, 88, 91, 105, 164, 179, 193, 218, 237, 240, 254, 263, 273, 291, 316, 324, 567, 571, 584, 594, 617, 621], "ζ = 1/2": [34, 44, 57, 83, 96, 143, 176, 185, 194, 194, 231, 233, 242, 244, 267, 306, 319, 331, 567, 568, 584, 594, 610, 618]}, "(0, 0, ζ)": {"ζ = 0": [0, 0, 0, 108, 108, 174, 185, 185, 213, 218, 225, 225, 229, 229, 261, 314, 314, 343, 561, 561, 594, 594, 621, 648], "ζ = 3/8*": [22, 22, 28, 103, 103, 162, 181, 181, 204, 223, 223, 236, 238, 238, 261, 312, 312, 341, 561, 561, 595, 595, 621, 647], "ζ = 3/4*": [42, 42, 55, 92, 92, 139, 172, 172, 195, 226, 226, 250, 250, 257, 262, 306, 306, 337, 563, 563, 595, 595, 623, 645], "ζ = 9/8*": [57, 57, 78, 80, 80, 117, 163, 163, 187, 230, 230, 261, 262, 262, 277, 298, 298, 330, 565, 565, 595, 595, 625, 643], "ζ = 3/2": [63, 63, 75, 75, 97, 97, 159, 159, 183, 231, 231, 261, 268, 268, 285, 293, 293, 326, 566, 566, 594, 594, 626, 642]}}, "density_of_states": {"bin_width_cm-1": 40, "percent_of_modes": [2, 10, 11, 2, 11, 11, 14, 10, 4, 0, 0, 0, 0, 0, 17, 8, 0]}, "mean_frequency_cm-1": 290, "mean_frequency_by_element_cm-1": {"Ca": 221, "Pt": 193, "F": 318}, "debye_temperature_of_the_mean_frequency_K": 557, "widest_gap_cm-1": 218, "branch_groups": [{"branches": 18, "range_cm-1": [0, 343], "kinetic_energy_percent": {"F": 70, "Ca": 16, "Pt": 14}}, {"branches": 4, "range_cm-1": [561, 597], "kinetic_energy_percent": {"F": 89, "Pt": 11}}, {"branches": 2, "range_cm-1": [610, 648], "kinetic_energy_percent": {"F": 94}}], "zero_point_energy_meV_per_atom": 54.0, "vibrational_free_energy_meV_per_atom": {"50 K": 53, "100 K": 50, "200 K": 36, "298 K": 13, "600 K": -94, "1000 K": -294}, "vibrational_entropy_J_per_K_mol_atoms": {"50 K": 3.3, "100 K": 8.6, "200 K": 18.3, "298 K": 25.9, "600 K": 41.5, "1000 K": 53.8}, "isochoric_heat_capacity_J_per_K_mol_atoms": {"50 K": 5.1, "100 K": 10.7, "200 K": 17.3, "298 K": 20.5, "600 K": 23.6, "1000 K": 24.4}, "isochoric_specific_heat_at_298_K_J_per_g_K": 0.47, "mean_on_site_force_constant_N_per_m": {"Ca": 137, "Pt": 872, "F": 156}, "rms_displacement_along_one_axis_at_298_K_Å": {"Ca": 0.132, "Pt": 0.116, "F": 0.162}, "rms_displacement_along_one_axis_at_0_K_Å": {"Ca": 0.052, "Pt": 0.034, "F": 0.07}, "rms_displacement_by_axis_at_298_K_Å": {"Ca": {"c": 0.113, "perpendicular to c": 0.14}, "Pt": {"c": 0.098, "perpendicular to c": 0.124}, "F": {"c": 0.157, "perpendicular to c": 0.164}}}, "ground_state": {"method": "r²SCAN", "program": "dft", "energy_above_hull_meV_per_atom": 0, "magnetic_order": "none"}, "notes_on_the_results": {"notes": ["The zone's boundary is listed only where a wave doubles the cell. The softest mode there has 58% of its kinetic energy on Pt, 31% on F and 11% on Ca, and moves the atoms mostly perpendicular to c."]}, "run_times": {"this_property": ["r²SCAN single point, 43 runs: from 11 s (8 atoms, 128 k-points) to 27 s (16 atoms, 64 k-points) on 4 vCPUs (AMD EPYC), summing to 15 min.", "r²SCAN DFPT permittivity and Born charges with their ground state (8 atoms, 98 k-points, further k-points of its own for the field's response): 8 s on 16 vCPUs (AMD EPYC).", "phonopy, phonon spectrum and thermal properties from given force constants (8 atoms): 3 s on 4 vCPUs (AMD EPYC).", "phonopy, phonon density of states from given force constants (8 atoms): 3 s on 4 vCPUs (AMD EPYC).", "phonopy, phonon dispersion from given force constants (8 atoms): 2 s on 4 vCPUs (AMD EPYC).", "Together these used 64 vCPU-minutes."]}}